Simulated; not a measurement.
{"formula": "CsPu2F7", "space_group": "Cmmm", "property": "relaxed structure and formation energy", "method": {"name": "r²SCAN+U (U = 1 eV on Pu)", "program": "dft", "known_error": "On 18 oxides and halides of Np and Pu in our tests, each left out of the fit of its elements' energies, it missed measured formation enthalpies by 0.04 eV per atom on average, but, partly against estimated enthalpies, it put some halides 0.05 to 0.27 too low."}, "notes": ["A learned potential took the relaxation's first steps, and DFT finished it. No distortion of lower symmetry was looked for, except any that an order of spins or orbitals brings, so the crystal may be unstable against one.", "The values with spin–orbit coupling rest on a further run, with no atom moved and the spins started along c. All the others leave it out.", "The hull is built from a list of measured and predicted phases of these elements, in the same method. Most of those were relaxed by a learned potential and then loosely by DFT, which in a few left the potential's cell as it was.", "The energies of the metals with a U, and of O₂, F₂ and Cl₂, each have a shift that is fitted to measured formation enthalpies.", "The density takes Pu's mass number as 244.", "A label such as F1 counts that element's sites, in the structure's order.", "The formation energy is relative to bcc Cs, Pu's fitted energy and F₂'s fitted energy.", "Our list of phases has no other structure of this formula, so none was compared.", "The moments on plutonium are the spins alone, without the orbital moment, which opposes the spin and is usually as large or larger. The real moments on plutonium, and their order, may be quite different, or they may vanish. With five 5f electrons plutonium's real moment is about 1 μB at most, and with six it is zero, so a larger spin here doesn't mean a larger real moment.", "Plutonium has no stable isotope, so this crystal is radioactive.", "Its gap is called direct or indirect in the zone of the magnetic cell, which is twice as large as the crystal's primitive cell and folds its bands.", "The formation energy isn't corrected for spin–orbit coupling.", "In our tests on NpO₂ and PuO₂, the gap in r²SCAN+U was 0.9 to 1.4 eV too narrow (against the measured gaps in McCleskey et al., J. Appl. Phys. 113, 013515, 2013).", "With spin–orbit coupling a gap in r²SCAN+U is usually too narrow, so it needn't be nearer the real one than the gap without.", "r²SCAN+U can choose the wrong magnetic order, or give one to a crystal that really has none."], "caution": "Some of these results are doubtful; see the notes after them.", "values": {"formation_energy_eV_per_atom": -3.921, "energy_above_hull_meV_per_atom": 51, "band_gap_eV": 2.17, "gap_is_direct": true, "least_direct_gap_eV": 2.17, "density_g_per_cm3": 6.12, "volume_Å3_per_atom": 20.47, "magnetic_order": "antiferromagnetic", "kind_of_order_is_decided_in_this_method": true, "net_moment_μB_per_formula_unit": 0.0, "band_gap_with_spin_orbit_eV": 1.89, "dimensions_of_bonding": 3, "is_polar": false, "nearest_neighbours_Å": {"Pu–F": 2.29, "Cs–F": 3.22}, "neighbours": {"Cs": "10 F (8 at 3.22 and 2 at 3.63 Å) [8 more F at 4.33 to 4.42 Å]", "Pu": "7 F at 2.29 to 2.39 Å [PuF₇ pentagonal bipyramid]", "F1": "2 Pu at 2.31 Å (180° apart)", "F2": "2 Pu at 2.29 Å (173° apart) and 1 Cs at 3.63 Å", "F3": "2 Pu at 2.36 and 2.39 Å (113° apart) and 2 Cs at 3.22 Å"}, "shortest_distances_of_other_pairs_Å": {"Pu–Pu": 3.95}, "lowest_mixture_of_other_formulas": [{"formula": "PuF3", "space_group": "P6_3cm", "share_of_atoms": 0.6, "formation_energy_eV_per_atom": -4.229, "structure_is_by_analogy": true}, {"formula": "Cs2PuF5", "space_group": "Pnma", "share_of_atoms": 0.4, "formation_energy_eV_per_atom": -3.586, "structure_is_from": "Alexandria"}], "energy_above_that_mixture_meV_per_atom": 51}, "structure": {"cell": {"a": 7.357, "b": 12.15, "c": 4.58}, "sites": [["Cs", "2a", 0, 0, 0], ["Pu", "4j", 0, 0.3095, 0.5], ["F", "2c", 0.5, 0, 0.5], ["F", "4i", 0, 0.2987, 0], ["F", "8q", 0.1867, 0.1484, 0.5]], "relaxed_in": "r²SCAN+U (U = 1 eV on Pu)", "before_relaxation": {"source": "a calculated one from the Alexandria database", "space_group": "Cmmm", "cell": {"a": 7.36, "b": 12.282, "c": 4.592}, "sites": [["Cs", "2a", 0, 0, 0], ["Pu", "4j", 0, 0.3117, 0.5], ["F", "2c", 0.5, 0, 0.5], ["F", "4i", 0, 0.3054, 0], ["F", "8q", 0.1868, 0.1498, 0.5]]}}, "notes_on_the_results": {"notes": ["Through its 7 F, Pu shares edges with 2 Pu, and corners with 3 Pu. That count leaves out Cs.", "The relaxed crystal is itself among the listed phases, one from Alexandria.", "Occupations of the f shells' natural orbitals, out of 1 for each spin, with U = 1 eV on Pu: Pu, majority 1.00, 0.99 × 4, 0.05, 0.04 and minority 0.04 × 2, 0.03, 0.02 × 2, 0.01 × 2. These 5f orbitals are found without spin–orbit coupling, which would mix them, so the real states are combinations of them.", "The electrons with a U may settle in several states, and this is the lowest that a search found in this cell."]}, "run_times": {"relaxation_and_ground_state": ["The learned potential PET-OMat, first guess at the structure, which DFT may not use (10 atoms): 11 s on 4 vCPUs (AMD EPYC).", "r²SCAN+U single point, 20 runs (spin-polarised): from 11 s (20 atoms, 16 k-points, light settings) to 1.9 min (10 atoms, 168 k-points) on 4 vCPUs, summing to 11 min.", "r²SCAN+U single point (20 atoms, 96 k-points, spin-polarised): 21 s on 16 vCPUs (AMD EPYC).", "r²SCAN+U search for the lowest filling of the orbitals, 2 runs (spin-polarised, light settings): 9 s (20 atoms, 2×2×2 k-mesh) and 14 s (10 atoms, 12 k-points) on 4 vCPUs.", "r²SCAN+U relaxation (10 atoms, 48 k-points, spin-polarised, 9 steps): 4.0 min on 4 vCPUs (Intel Xeon).", "r²SCAN+U single point with band energies, 3 runs (20 atoms, spin-polarised): from 11 s (16 k-points, bands at 10 k-points) to 29 s (96 k-points, bands at 53 k-points) on 16 vCPUs (AMD EPYC), summing to 62 s.", "r²SCAN+U+SOC single point with band energies, 2 runs (20 atoms, 16 k-points): 90 s (bands at 10 k-points) and 7.7 min (with a search for the band edges over many further k-points) on 16 vCPUs (AMD EPYC).", "Together these used 3.9 vCPU-hours."]}}